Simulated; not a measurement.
{"material": "amorphous Si₅₅Al₄₅ oxynitride with 28% N", "family": "silicate, aluminate and oxynitride glasses", "design": {"Al": 45, "Mg": 0, "Sr": 0, "La": 0, "Y": 0, "Sc": 0, "Ta": 0, "Ti": 0, "nitrogen": 28}, "nominal_atomic_percent": {"Si": 21.51, "Al": 17.6, "O": 43.84, "N": 17.05}, "method": "A learned potential (a NEP fitted to r²SCAN) cooled 16 melts of about 399 atoms from 3834 K at 7 K/ps in LAMMPS. Anions were kept from pairing in the melts, and any percentage of N in the name is of the anions. The densities and neighbours are the potential's, at 300 K, over the 16 that stayed amorphous. The mean coordination counts the anions around a cation, which lie within 2.4 Å of Al and 2.1 Å of Si, or 0.1 Å more for nitrogen. The neighbours are counted in the same way. The rest are means over small cells, which the potential quenched faster. r²SCAN in the DFT code relaxed the atoms without spin, in a cell whose volume the potential had set, and HSE06 was run on the result. A gap lies between a cell's highest filled and lowest empty levels at Γ, so tail and defect states count. The formation energy is from the elements' crystals and O₂ and N₂ molecules, with no correction. The quench is many orders of magnitude faster than any real melt's, and the glass has no hydrogen or pores, so a deposited film may be denser or lighter. This composition may crystallise, unmix or lose nitrogen when it is really melted.", "check_against_measurements": {"summary": "This method's density was compared with 56 measurements on bulk silicate, aluminate and oxynitride glasses, of which 23 were new after the potential's last refit. It was 4% low on average and 11% low at worst, in the only glass with Ta, and a change between two glasses was off by 3.7% (root mean square). Only one glass had Ti, and every one with nitrogen also had Mg, Sr, Sc, Y or La. The number density is the same quantity over the known mean mass, so it has the same errors. No deposited film was compared, and nor was any gap, formation energy or coordination number.", "properties": {"density": {"bar": "met", "least_change_taken_as_resolved": "8%"}, "number density": {"bar": "met", "least_change_taken_as_resolved": "8%"}}}, "density_g_per_cm3": {"mean": 2.748, "standard_error": 0.008}, "atoms_per_nm3": {"mean": 81.968, "standard_error": 0.224}, "mean_coordination": {"mean": 4.136, "standard_error": 0.006}, "formation_energy_ev_per_atom": {"mean": -2.404, "standard_error": 0.009}, "r2scan_gap_ev": {"mean": 3.686, "standard_error": 0.122}, "hse06_gap_ev": {"mean": 4.628, "standard_error": 0.127}, "each_glass_density_g_per_cm3": [2.706, 2.741, 2.821, 2.781, 2.755, 2.742, 2.774, 2.742, 2.727, 2.727, 2.781, 2.741, 2.716, 2.71, 2.761, 2.749], "neighbours": {"Al": {"O": {"number": 3.214, "distance_angstrom": 1.832}, "N": {"number": 1.082, "distance_angstrom": 1.898}}, "Si": {"O": {"number": 2.383, "distance_angstrom": 1.647}, "N": {"number": 1.622, "distance_angstrom": 1.726}}}, "small_cells": {"asked": 6, "relaxed": 6, "with_hse06": 6, "whose_relaxation_ended_early": 0, "with_crystalline_order": 0}, "run_times": ["a learned potential's quench at 7 K/ps in LAMMPS, 4 melts to a run, 4 runs (399 atoms): 4,102 to 4,441 s each on 4 vCPUs (AMD EPYC).", "a learned potential's quench of 6 small cells in LAMMPS (82 atoms): 228 s on 4 vCPUs (AMD EPYC).", "r²SCAN relaxation, 6 runs (79 to 82 atoms): 24 to 34 s each on 16 vCPUs (AMD EPYC).", "r²SCAN single point, 6 runs (79 to 82 atoms): 8 to 11 s each on 16 vCPUs (AMD EPYC).", "HSE06 single point, 6 runs (79 to 82 atoms): 17 to 22 s each on 16 vCPUs (AMD EPYC)."]}